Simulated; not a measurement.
{"formula": "Sc2RuZn3", "space_group": "R-3m", "property": "Bader charges", "method": {"name": "r²SCAN, with Bader's analysis of the density", "program": "our DFT code", "known_error": "In our tests on over 100 crystals, our DFT code's and VASP's mean charges of an element differed by 0.01 e in the median, and by about 0.3 e at most, in perchlorates, where our DFT code's match a calculation with all the electrons."}, "notes": ["A Bader charge is not an oxidation state: in a salt it's usually smaller, and in an alloy it also counts how the atoms share the space.", "Our own script averages the atoms' charges, and gives any maximum of the density on a bond between two like atoms of a non-metal or metalloid to those atoms.", "Electrons between the atoms, as in an electride, count as an atom's unless the density has a maximum there."], "structure": {"cell": {"a": 5.074, "c": 13.049}, "sites": [["Sc", "6c", 0, 0, 0.3729], ["Ru", "3a", 0, 0, 0], ["Zn", "9d", 0.5, 0, 0.5]], "relaxed_in": "r²SCAN", "starting_structure": "a calculated one from the Alexandria database"}, "values": {"mean_charges_e": {"Sc": 1.49, "Ru": -1.49, "Zn": -0.5}, "mean_basin_volumes_Å3": {"Sc": 11.8, "Ru": 23.5, "Zn": 16.6}}, "ground_state": {"method": "r²SCAN", "program": "our DFT code", "energy_above_hull_meV_per_atom": 6, "magnetic_order": "none"}, "run_times": {"this_property": ["Our DFT code, r²SCAN single point with Bader charges (6 atoms, 1,024 k-points): 15 s on 4 vCPUs (AMD EPYC)."]}}